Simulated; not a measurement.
{"formula": "SrCuAg", "space_group": "P-6m2", "property": "orbital make-up of the electronic states", "method": {"name": "r²SCAN, with Löwdin's projections of the states", "program": "our DFT code", "known_error": "In our tests on 61 crystals, our DFT code and VASP agreed within 0.05 eV on a centre and 1 point on a share nine times in ten, but another choice of orbitals often changes a share by 10 to 60% of itself, and typically moves a centre by 0.1 eV, or by 0.3 for an early metal's d and 0.7 for a metal's p."}, "notes": ["Our DFT code projects the states on free atoms' orbitals, made orthogonal by Löwdin's method, and our own script averages over energy, so counts and shares are approximate.", "A shell's centre is the mean energy of the middle 80% of its filled states, over all its element's atoms, and its marks are the means around their 10% and 90% points. Its count includes its share of the bonds, so a formally empty shell has one too.", "Energies are from the Fermi level, and states are counted down to −12 eV. A shell may have gaps between its marks, so its centre is a mean and needn't be a level. Weight in a distant band can pull a mark far out, and the centre too.", "Densities of states are of both spins, and are converged to about 5%, except beside narrow peaks and in dips. Those at the Fermi level are averaged over about 0.1 eV, so beside a steep edge they take in its tail.", "The empty d shell of Sr is projected on for the shares, and not for the counts.", "The d shell of Sr is wide enough to take in part of the neighbours' states, so its weight at the Fermi level can be too high."], "caution": "Some of these results are doubtful; see the notes after them.", "structure": {"cell": {"a": 4.499, "c": 4.174}, "sites": [["Sr", "1a", 0, 0, 0], ["Cu", "1d", "1/3", "2/3", 0.5], ["Ag", "1f", "2/3", "1/3", 0.5]], "relaxed_in": "r²SCAN", "starting_structure": "a calculated one from the Alexandria database"}, "values": {"filled_shells": {"Cu 3d": {"electrons_per_atom": 9.9, "centre_eV": -2.66, "lower_mark_eV": -3.3, "upper_mark_eV": -2.3}, "Ag 4d": {"electrons_per_atom": 9.9, "centre_eV": -5.24, "lower_mark_eV": -5.6, "upper_mark_eV": -4.5}}, "states_at_the_fermi_level_per_eV_per_atom": 0.36, "mean_states_per_eV_per_atom_in_ranges_from_the_fermi_level": {"−1.5 to 0 eV": 0.31, "−0.3 to 0 eV": 0.31, "0 to 0.3 eV": 0.44, "0 to 1.5 eV": 0.61}, "shares_at_the_fermi_level_percent": {"Sr 4d": 39, "Cu 3d": 5, "Ag 4d": 3, "the rest": 53}, "states_at_the_fermi_level_per_eV_per_atom_of_its_element": {"Sr 4d": 0.42, "Cu 3d": 0.05, "Ag 4d": 0.029}}, "ground_state": {"method": "r²SCAN", "program": "our DFT code", "energy_above_hull_meV_per_atom": 62, "magnetic_order": "none"}, "notes_on_the_results": {"notes": ["Within 1.5 eV of the Fermi level the density of states, per eV and atom and averaged over about 0.1 eV, is highest (0.74) at the upper end of that range. Within 1.5 eV of the Fermi level it is lowest (0.25) at −0.35 eV.", "The rest of the states lies in shells that aren't named, such as most elements' outer s, or in no orbital, as between the atoms. At the Fermi level it is so large that the named shells are a poor description. Most metals' empty p shells aren't projected on, so their neighbours' counts and shares take in part of that weight."]}, "run_times": {"this_property": ["Our DFT code, r²SCAN single point with density of states, 2 runs (3 atoms, 9×9×9 k-mesh, 4,624-point k-mesh for the density of states): 21 to 26 s each on 4 vCPUs (AMD EPYC).", "Of these, the runs added for the analysis of the shells (methods run: r²SCAN) used 84 vCPU-seconds.", "Of these, the runs added for the analysis of the Fermi level (methods run: r²SCAN) used 1.7 vCPU-minutes.", "A calculation may also rest on runs that weren't added for it."]}}